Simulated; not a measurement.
{"material": "amorphous Hf₀.₆Ta₀.₄O₂.₂ on Ga₂AsP", "family": "amorphous insulators on silicon, germanium and other cubic channels", "design": {"channel": "Ga2AsP", "host": "Hf", "guest": "Ta", "share": 0.4, "nitrogen": 0}, "what": "one cell of amorphous Hf₀.₆Ta₀.₄O₂.₂", "formula": "Hf18Ta12O66", "method": "Quenched from the melt with the learned potential PET-MAD, which also gave the vibrations, and relaxed with its cell in r²SCAN (our DFT code). The gap with vibrations is from one snapshot, so its difference from the gap at rest is noisy. A gap is at Γ. It passes over one filled level for every 20 anions, and up to as many empty ones that are spread over fewer than ten atoms. The optical permittivity is from r²SCAN in VASP.", "check_against_measurements": {"summary": "This method failed its check, against internal photoemission from one group on 12 channels and photoemission from seven groups on silicon. Between channels, a change in the insulator's conduction edge over the channel's valence edge was 0.68 eV off (root mean square), where 0.5 was allowed and predicting no change gives 0.70. A change of insulator was 0.69 eV off for electrons, against 0.64, and 0.87 for holes, against 0.92. Without silica, both were about twice as far off as predicting no change. Against internal photoemission, the conduction edges of insulators other than silica lay 0.5 eV too low on silicon, on average, and 0.5 eV too high on germanium. Barriers for holes were 0.7 eV too high on average, and Al₂O₃'s and HfO₂'s on silicon 0.9 to 2.3 eV too high. Nine of the alloy channels weren't compared, SiGe among them. The channel's gap, which the barrier for electrons subtracts, is unchecked, as are the density, the permittivity and the bonds.", "properties": {}}, "caveats": ["By our own rule, a cell is partly crystallised if its cations' strongest Bragg peak is over half a perfect crystal's. Glassy ones have 0.15 to 0.4 of it, and some lie between.", "The hybrid's gaps of these glasses can miss those of real films by about 2 eV either way. Silica's is 9.9 eV against a measured 8.9 (Afanas'ev and Stesmans, 2000)."], "quench_ps": 13.8, "partly_crystallised": false, "density_g_cm3": 7.713, "optical_permittivity_zz": 3.828, "gap_ev": {"r2scan": 4.073, "hse06": 5.112, "dielectric_dependent_pbe0": 5.98, "dielectric_dependent_pbe0_with_vibrations": 5.842}, "cations": {"Hf": {"anions_around": 6.111, "median_bond_angstrom": 2.093}, "Ta": {"anions_around": 5.583, "median_bond_angstrom": 1.954}}, "largest_force_left_ev_angstrom": 0.067, "structure_from_learned_potential": {"lattice_angstrom": [[11.167, 0.0, 0.0], [0.0, 11.167, 0.0], [0.0, 0.0, 11.167]], "sites_fractional": [["O", 0.2713, 0.1714, 0.23], ["O", 0.6905, 0.0321, 0.9186], ["Hf", 0.2231, 0.9312, 0.501], ["Hf", 0.0414, 0.6316, 0.5528], ["O", 0.5707, 0.7647, 0.2914], ["O", 0.0088, 0.6016, 0.3726], ["O", 0.1953, 0.9182, 0.6917], ["O", 0.4979, 0.1122, 0.0722], ["Ta", 0.4754, 0.7672, 0.4485], ["Hf", 0.368, 0.0173, 0.2179], ["O", 0.5501, 0.9201, 0.4819], ["Ta", 0.0418, 0.9781, 0.2346], ["O", 0.7891, 0.6299, 0.3089], ["Hf", 0.9011, 0.5857, 0.7887], ["O", 0.6757, 0.2269, 0.3967], ["O", 0.4346, 0.1221, 0.7862], ["Hf", 0.2545, 0.7873, 0.0532], ["O", 0.672, 0.4647, 0.4401], ["O", 0.7458, 0.7269, 0.1068], ["O", 0.17, 0.6771, 0.1661], ["Ta", 0.0859, 0.2535, 0.874], ["O", 0.0482, 0.417, 0.8047], ["O", 0.9531, 0.2587, 0.9975], ["Hf", 0.2627, 0.7472, 0.7079], ["Ta", 0.6308, 0.0622, 0.4594], ["O", 0.3353, 0.9096, 0.3542], ["Hf", 0.6598, 0.4203, 0.8042], ["O", 0.2209, 0.4541, 0.3094], ["O", 0.3724, 0.4018, 0.1199], ["O", 0.1466, 0.0914, 0.8844], ["O", 0.9516, 0.5701, 0.1268], ["O", 0.0812, 0.9635, 0.3911], ["Hf", 0.5472, 0.7431, 0.1001], ["Ta", 0.8292, 0.8749, 0.6191], ["Ta", 0.3085, 0.4889, 0.4657], ["O", 0.2937, 0.4917, 0.8601], ["O", 0.9598, 0.9558, 0.6779], ["Hf", 0.5503, 0.1597, 0.9074], ["O", 0.3586, 0.82, 0.5638], ["O", 0.4365, 0.3864, 0.4057], ["Ta", 0.5764, 0.3318, 0.4839], ["Ta", 0.2381, 0.321, 0.167], ["Hf", 0.3512, 0.1943, 0.6476], ["Ta", 0.0785, 0.5536, 0.2293], ["O", 0.3745, 0.6302, 0.4016], ["O", 0.7171, 0.2409, 0.8501], ["O", 0.7289, 0.0001, 0.3253], ["O", 0.6633, 0.9099, 0.1184], ["O", 0.1449, 0.765, 0.5264], ["O", 0.9071, 0.3713, 0.3433], ["O", 0.1105, 0.6153, 0.7291], ["O", 0.3124, 0.585, 0.626], ["O", 0.5071, 0.1706, 0.54], ["O", 0.2574, 0.1007, 0.5409], ["Ta", 0.8315, 0.5027, 0.4102], ["Hf", 0.7778, 0.5488, 0.0712], ["O", 0.1937, 0.2844, 0.0087], ["O", 0.5143, 0.0759, 0.3005], ["Ta", 0.2106, 0.4576, 0.7213], ["O", 0.3845, 0.6624, 0.04], ["O", 0.9916, 0.1337, 0.2212], ["O", 0.8189, 0.8201, 0.4595], ["O", 0.9489, 0.1718, 0.7965], ["O", 0.531, 0.5462, 0.8259], ["O", 0.5653, 0.6955, 0.566], ["O", 0.1828, 0.9407, 0.1436], ["O", 0.7833, 0.1625, 0.0979], ["O", 0.4067, 0.8766, 0.106], ["O", 0.0716, 0.383, 0.1697], ["O", 0.1712, 0.8097, 0.8966], ["O", 0.4148, 0.7578, 0.7867], ["O", 0.894, 0.5142, 0.5656], ["O", 0.919, 0.7225, 0.6607], ["O", 0.3409, 0.3737, 0.6066], ["O", 0.807, 0.4709, 0.9099], ["Hf", 0.0731, 0.9497, 0.8201], ["Hf", 0.5811, 0.7047, 0.7522], ["O", 0.9105, 0.9737, 0.9317], ["O", 0.5274, 0.3408, 0.9188], ["O", 0.8735, 0.7076, 0.91], ["Hf", 0.7634, 0.8493, 0.953], ["O", 0.1444, 0.4747, 0.5382], ["Hf", 0.647, 0.0729, 0.1737], ["Hf", 0.7612, 0.81, 0.2838], ["O", 0.6123, 0.3561, 0.646], ["Hf", 0.9046, 0.2909, 0.1773], ["O", 0.5881, 0.5629, 0.0693], ["O", 0.6021, 0.7728, 0.9284], ["O", 0.7666, 0.398, 0.1554], ["O", 0.723, 0.836, 0.7488], ["Hf", 0.4382, 0.4952, 0.9781], ["O", 0.2105, 0.2768, 0.7491], ["O", 0.9174, 0.8729, 0.2065], ["O", 0.7304, 0.5788, 0.7307], ["Ta", 0.8368, 0.1398, 0.9214], ["O", 0.7438, 0.0278, 0.5777]]}, "structure_after_r2scan": {"lattice_angstrom": [[11.26, 0.271, -0.042], [0.271, 11.289, -0.205], [-0.042, -0.205, 10.918]], "sites_fractional": [["O", 0.2771, 0.1766, 0.2283], ["O", 0.7012, 0.039, 0.9061], ["Hf", 0.2143, 0.9234, 0.506], ["Hf", 0.0305, 0.6285, 0.5477], ["O", 0.5668, 0.7723, 0.2888], ["O", 0.005, 0.5971, 0.3583], ["O", 0.1869, 0.9201, 0.6932], ["O", 0.5183, 0.1366, 0.071], ["Ta", 0.4683, 0.7662, 0.4468], ["Hf", 0.3586, 0.0096, 0.228], ["O", 0.5351, 0.9211, 0.4949], ["Ta", 0.0321, 0.9662, 0.2359], ["O", 0.7856, 0.626, 0.2878], ["Hf", 0.9037, 0.5917, 0.8032], ["O", 0.6628, 0.2098, 0.3708], ["O", 0.4421, 0.1324, 0.7843], ["Hf", 0.2522, 0.7898, 0.0489], ["O", 0.6747, 0.4527, 0.418], ["O", 0.736, 0.7342, 0.1007], ["O", 0.1709, 0.6814, 0.1577], ["Ta", 0.0929, 0.2487, 0.8762], ["O", 0.0479, 0.4133, 0.8073], ["O", 0.959, 0.2581, 0.9995], ["Hf", 0.2525, 0.7451, 0.7123], ["Ta", 0.6191, 0.0512, 0.4686], ["O", 0.3293, 0.8956, 0.3548], ["Hf", 0.6701, 0.4262, 0.8026], ["O", 0.2286, 0.4631, 0.3035], ["O", 0.3783, 0.4017, 0.114], ["O", 0.1619, 0.0908, 0.8932], ["O", 0.9591, 0.5719, 0.1063], ["O", 0.0716, 0.9555, 0.3961], ["Hf", 0.5424, 0.7484, 0.0961], ["Ta", 0.8231, 0.8674, 0.6228], ["Ta", 0.3092, 0.4928, 0.4688], ["O", 0.2944, 0.4877, 0.8588], ["O", 0.9512, 0.9456, 0.681], ["Hf", 0.5631, 0.1701, 0.9031], ["O", 0.3498, 0.8121, 0.5666], ["O", 0.4397, 0.3887, 0.4069], ["Ta", 0.5839, 0.3301, 0.4725], ["Ta", 0.2485, 0.3262, 0.1681], ["Hf", 0.352, 0.1926, 0.643], ["Ta", 0.0828, 0.5582, 0.2142], ["O", 0.3777, 0.6275, 0.4034], ["O", 0.731, 0.2461, 0.8471], ["O", 0.7238, 0.9915, 0.3374], ["O", 0.6719, 0.9301, 0.1201], ["O", 0.1381, 0.7558, 0.5311], ["O", 0.9236, 0.348, 0.3605], ["O", 0.1019, 0.6094, 0.731], ["O", 0.3087, 0.5817, 0.6295], ["O", 0.5099, 0.1804, 0.5389], ["O", 0.2679, 0.0872, 0.5368], ["Ta", 0.8309, 0.4898, 0.385], ["Hf", 0.7755, 0.5556, 0.0915], ["O", 0.1998, 0.2924, 0.0052], ["O", 0.5049, 0.0593, 0.3026], ["Ta", 0.2031, 0.4529, 0.7212], ["O", 0.3862, 0.6664, 0.0392], ["O", 0.9853, 0.1219, 0.2253], ["O", 0.8188, 0.8105, 0.4584], ["O", 0.9644, 0.1498, 0.8011], ["O", 0.5338, 0.5494, 0.824], ["O", 0.5645, 0.6975, 0.564], ["O", 0.1765, 0.9372, 0.1479], ["O", 0.7834, 0.1735, 0.1019], ["O", 0.4016, 0.8843, 0.0985], ["O", 0.0759, 0.3818, 0.1757], ["O", 0.1646, 0.8121, 0.8929], ["O", 0.4066, 0.7543, 0.7881], ["O", 0.8834, 0.5214, 0.5421], ["O", 0.9118, 0.7157, 0.6652], ["O", 0.3334, 0.3694, 0.6046], ["O", 0.8073, 0.4796, 0.9216], ["Hf", 0.067, 0.9633, 0.8242], ["Hf", 0.5776, 0.7055, 0.7539], ["O", 0.9156, 0.9762, 0.9484], ["O", 0.5406, 0.3494, 0.9143], ["O", 0.8788, 0.724, 0.9138], ["Hf", 0.7582, 0.8603, 0.9545], ["O", 0.1434, 0.476, 0.535], ["Hf", 0.6472, 0.0934, 0.1907], ["Hf", 0.7571, 0.8127, 0.28], ["O", 0.6289, 0.3606, 0.6357], ["Hf", 0.9175, 0.285, 0.1855], ["O", 0.5894, 0.5664, 0.0728], ["O", 0.5969, 0.7857, 0.9278], ["O", 0.7872, 0.4117, 0.1892], ["O", 0.7155, 0.8347, 0.75], ["Hf", 0.4415, 0.4972, 0.976], ["O", 0.2069, 0.2713, 0.7423], ["O", 0.9138, 0.8616, 0.2053], ["O", 0.7345, 0.5815, 0.7368], ["Ta", 0.8425, 0.1409, 0.9263], ["O", 0.7327, 0.0213, 0.5892]]}, "run_times": ["r²SCAN and HSE06 on the channel's crystal in our DFT code (8 atoms): 49 s on 16 vCPUs (AMD EPYC).", "melt, quench and vibrations of the glass with PET-MAD, 6 runs (96 atoms): 2,324 to 2,488 s each on 4 vCPUs (AMD EPYC).", "r²SCAN relaxation of the glass in our DFT code, 6 runs (96 atoms): 133 to 468 s each on 16 vCPUs (AMD EPYC, Intel Xeon).", "levels of the glass in our DFT code, once with HSE06 and twice with dielectric-dependent PBE0, 6 runs (96 atoms): 323 to 641 s each on 16 vCPUs (AMD EPYC, Intel Xeon).", "melt and quench of the insulator on the channel with PET-MAD, 10 runs (212 atoms): 892 to 2,143 s each on 16 vCPUs (AMD EPYC).", "r²SCAN relaxation of the stack in our DFT code, 10 runs (212 atoms): 195 to 753 s each on 16 vCPUs (AMD EPYC, Intel Xeon)."]}